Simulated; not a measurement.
{"formula": "KLi2VO4", "space_group": "I-42m", "property": "relaxed structure and formation energy", "method": {"name": "r²SCAN", "program": "dft", "known_error": "On oxides and halides in our tests, it missed measured formation enthalpies by 0.07 eV per atom and volumes by 1% on average. Its competing phases and elements may have used any of our builds. Put on one zero, their energies agreed within 0.13 meV per atom in nine of ten, but about one magnetic run in fifty ended in another state."}, "notes": ["A learned potential took the relaxation's first steps, and DFT finished it. No distortion of lower symmetry was looked for, except any that an order of spins or orbitals brings, so the crystal may be unstable against one.", "The hull is built from a list of measured and predicted phases of these elements, in the same method. Most of those were relaxed by a learned potential and then loosely by DFT, which in a few left the potential's cell as it was.", "In our tests the cohesive energies of 22 transition metals missed by 0.4 eV per atom on average, and a compound carries its elements' errors in proportion.", "The formation energy is relative to bcc K, bcc Li, bcc V and O₂ molecules.", "Our list of phases has no other structure of this formula, so none was compared.", "In a chromate or an alkali metal's vanadate, the gap in r²SCAN can be too wide, as four were by 15 to 23% in our tests."], "structure": {"cell": {"a": 5.304, "c": 7.069}, "sites": [["K", "2a", 0, 0, 0], ["Li", "4d", 0, 0.5, 0.25], ["V", "2b", 0, 0, 0.5], ["O", "8i", 0.1843, 0.1843, 0.3561]], "relaxed_in": "r²SCAN", "before_relaxation": {"source": "a calculated one from the Alexandria database", "space_group": "I-42m", "cell": {"a": 5.376, "c": 7.266}, "sites": [["K", "2a", 0, 0, 0], ["Li", "4d", 0, 0.5, 0.25], ["V", "2b", 0, 0, 0.5], ["O", "8i", 0.1854, 0.1854, 0.3574]]}}, "values": {"formation_energy_eV_per_atom": -2.454, "energy_above_hull_meV_per_atom": 48, "cohesive_energy_eV_per_atom": 4.96, "band_gap_eV": 4.2, "gap_is_direct": false, "least_direct_gap_eV": 4.21, "density_g_per_cm3": 2.8, "volume_Å3_per_atom": 12.43, "magnetic_order": "none", "dimensions_of_bonding": 3, "is_polar": false, "nearest_neighbours_Å": {"V–O": 1.72, "Li–O": 2.08, "K–O": 2.58}, "neighbours": {"K": "8 O (4 at 2.58 and 4 at 2.87 Å) [distorted KO₈ triangular dodecahedron]", "Li": "4 O at 2.08 Å [LiO₄, with angles of 97 and 138°]", "V": "4 O at 1.72 Å [VO₄ tetrahedron]", "O": "1 V at 1.72 Å, 2 Li at 2.08 Å and 2 K at 2.58 and 2.87 Å"}, "shortest_distances_of_other_pairs_Å": {"K–Li": 3.19, "Li–V": 3.19, "K–V": 3.53, "Li–Li": 3.53}, "lowest_mixture_of_other_formulas": [{"formula": "Li3VO4", "space_group": "Pmn2_1", "share_of_atoms": 0.5, "formation_energy_eV_per_atom": -2.554, "structure_is_from": "the Materials Project"}, {"formula": "K2LiVO4", "space_group": "C2/m", "share_of_atoms": 0.5, "formation_energy_eV_per_atom": -2.449, "structure_is_from": "the Materials Project"}], "energy_above_that_mixture_meV_per_atom": 48}, "notes_on_the_results": {"notes": ["Through its 4 O, Li shares corners with 4 Li (Li–O–Li 129°) and 4 V. Through its 4 O, V shares corners with 8 Li. That count leaves out K.", "No moments survive from a start with parallel spins.", "The band gap is indirect, from the zone-boundary point k = (0.5, 0.5, 0) to the zone-boundary point k = (0, 0, 1). The least direct gap lies at the zone-boundary point k = (0, 0, 1). Here k is in the reciprocal axes of the conventional cell."]}, "run_times": {"relaxation_and_ground_state": ["The learned potential PET-OMat, first guess at the structure, which DFT may not use (8 atoms): 7 s on 4 vCPUs (AMD EPYC).", "r²SCAN single point, 2 runs (8 atoms): 8 s (7×7×7 k-mesh) and 9 s (5×5×5 k-mesh, spin-polarised) on 4 vCPUs (Intel Xeon).", "r²SCAN relaxation (8 atoms, 5×5×5 k-mesh, 6 steps): 9 s on 4 vCPUs (Intel Xeon).", "r²SCAN single point with band energies, 2 runs (8 atoms, 5×5×5 k-mesh): 6 s (bands at 7 k-points) and 9 s (bands at 61 k-points) on 4 vCPUs (Intel Xeon).", "Together these used 3.2 vCPU-minutes."]}}